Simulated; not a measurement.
{"series": "Co(CO)3(NO)* → Co(CO)3* + NO* on CoAl(110)", "what_changes": "the layer that covers the face", "about": "These values are gathered from the members' own records, and the series may have further members that aren't given here. A pair of members is compared in the methods that have both. The methods disagree on it if two put it in opposite orders, each by more than any stated margin, and it's otherwise too close to tell if one is within that margin. Signs are counted likewise. A percentage is null where the mean size is within the margin. Agreement between methods doesn't show that they're right.", "quantities": [{"quantity": "the top above the free molecule, in eV", "methods_and_checks": ["Plane-wave PAW DFT. rev-vdW-DF2 made the structures and vibrations, from starts that learned potentials proposed, and r²SCAN+rVV10, optB88-vdW and RPBE are single points on those structures. optB88-vdW is close kin to rev-vdW-DF2, so their agreement shows little. RPBE has no dispersion, so it binds large fragments too weakly, to the slab and to each other. A star marks what is adsorbed. Energies are electronic, with no zero-point energy unless they say so. PET-MAD ran with D3 dispersion. A covered cell keeps its whole layer, and no barrier to getting through that is counted. Against 15 barriers of small molecules on Ru, Rh, Ir and NiAl, derived from measurements (three are those of functionals that match molecular beams, one of them RPBE), the mean absolute error was 0.41 eV (46% of the mean size) in rev-vdW-DF2, 0.50 (55%) in r²SCAN+rVV10, 0.35 (39%) in optB88-vdW and 0.16 (18%) in RPBE. On average rev-vdW-DF2 put the 7 from the gas 0.56 eV (77%) too low, the 5 splittings on the surface 0.29 eV (31%) too low and the 3 recombinations 0.28 eV (22%) too high. In rev-vdW-DF2, 29 differences between them of over 0.2 eV (0.87 on average) were 58% off, and 86% had the right sign. So rev-vdW-DF2 missed our pass mark (0.2 eV and 25%, with differences under 50% off and 85% right in sign). RPBE met it. Trends between faces are barely tested. No measured case had a halogen, a precursor or a large ligand, or was on Mo or a silicide. That check is of clean faces. Among spectators only two values were checked, water's binding among O on Ru and CO's barrier to burning among O on Rh (with 0.44 of a layer, against the measured 0.5), and the mean absolute error was 0.18 eV (20% of the mean size) in rev-vdW-DF2, 0.33 (37%) in r²SCAN+rVV10, 0.18 (21%) in optB88-vdW and 0.27 (30%) in RPBE. These are too few for a pass."], "members": [{"member": "none", "note": "In DFT a rough band between a minimum of the reactants and one of the products showed no saddle above both, so the top is the highest minimum on it.", "rev-vdW-DF2": -2.73, "r²SCAN+rVV10": -3.12, "optB88-vdW": -2.73, "RPBE": -1.03}, {"member": "CH3CH(CH2)CH3*, 2 in the cell, or 2.2 a nm² (CH3CH(CH2)CH3 is isobutyl, C4H9)", "note": "On the lowest proposed path DFT found no saddle, and its start relaxed straight to the products. Its own record lists doubts. ", "rev-vdW-DF2": -2.47, "r²SCAN+rVV10": -2.9, "optB88-vdW": -2.58, "RPBE": -0.13}, {"member": "C2H5*, 3 in the cell, or 3.3 a nm²", "note": "Its own record lists doubts.", "r²SCAN+rVV10": -2.56, "optB88-vdW": -2.35, "RPBE": -0.39}, {"member": "CH3*, 4 in the cell, or 4.4 a nm²", "note": "Its own record lists doubts. ", "rev-vdW-DF2": -1.71, "r²SCAN+rVV10": -1.96, "optB88-vdW": -1.9, "RPBE": 0.2}, {"member": "CO*, 4 in the cell, or 4.4 a nm²", "note": "Its own record lists doubts.", "rev-vdW-DF2": -2.29, "r²SCAN+rVV10": -2.85, "optB88-vdW": -2.33, "RPBE": -0.1}, {"member": "H*, 4 in the cell, or 4.4 a nm²", "note": "Its own record lists doubts.", "rev-vdW-DF2": -2.1, "r²SCAN+rVV10": -2.4, "optB88-vdW": -2.08, "RPBE": -0.45}, {"member": "Al*, 13 in the cell, or 14.3 a nm²", "note": "On the lowest proposed path DFT couldn't converge this step's saddle, so the barrier is only an estimate, which may be too high or too low. Its own record lists doubts.", "rev-vdW-DF2": -2.49, "r²SCAN+rVV10": -2.74, "optB88-vdW": -2.73, "RPBE": -0.99}, {"member": "Co*, 16 in the cell, or 17.6 a nm²", "note": "In DFT a rough band between a minimum of the reactants and one of the products showed no saddle above both, so the top is the highest minimum on it. Its own record lists doubts.", "rev-vdW-DF2": -3.31, "optB88-vdW": -3.1, "RPBE": -0.53}]}]}